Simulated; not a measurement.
{"formula": "Cs4US4", "space_group": "I-42m", "property": "band gap", "method": {"name": "HSE06, without phonons or spin–orbit coupling", "program": "dft", "known_error": "We have no test on such magnets, and in our tests on four magnetic dioxides of actinides HSE06 missed the measured gap by 0.3 eV on average."}, "notes": ["The least direct gap is taken within one spin.", "HSE06's band edges were sought on its k-mesh, at points where the ground state's bands lie at or near their edges, and where its own levels pointed to a narrower gap. So a place that symmetry doesn't fix is usually taken from those bands, and is only rough.", "Spin–orbit coupling, which is left out, splits a partly filled f shell, and may change this gap markedly.", "Coordinates of k are in the reciprocal axes of the conventional cell.", "The remaining notes are on the crystal's structure and ground state.", "A partly filled 5f shell has several states in r²SCAN, and a calculation can end in one that is up to 0.1 eV per atom above the lowest, with another gap and another ranking of the magnetic orders.", "The ground state's moments on uranium are the spins alone, without the orbital moments that spin–orbit coupling brings. The real moments on uranium, and their order, may be quite different, or they may vanish.", "r²SCAN puts the filled 5f levels of uranium too high and the empty ones too low, so the real gap may be much wider than r²SCAN's.", "r²SCAN+rVV10 can choose the wrong magnetic order, or give one to a crystal that really has none."], "caution": "The crystal's structure or ground state is in some doubt; see the notes after the results.", "structure": {"cell": {"a": 7.108, "c": 14.096}, "sites": [["Cs", "8i", 0.1933, 0.1933, 0.355], ["U", "2a", 0, 0, 0], ["S", "8i", 0.2045, 0.2045, 0.1085]], "relaxed_in": "r²SCAN+rVV10", "starting_structure": "a calculated one from the Alexandria database"}, "values": {"band_gap_eV": 2.95, "gap_type": "indirect, but nearly direct", "valence_top_at": "zone-boundary point k = (0, 0, 1)", "conduction_bottom_at": "near k = (0.25, 0.25, 0.5)", "least_direct_gap_eV": 2.97, "least_direct_gap_at": "near k = (0.5, 0, 0)", "band_gap_with_spin_orbit_eV": null}, "ground_state": {"method": "r²SCAN+rVV10", "program": "dft", "energy_above_hull_meV_per_atom": 73, "band_gap_eV": 0.92, "band_gap_with_spin_orbit_eV": 0.78, "magnetic_order": "ferromagnetic", "kind_of_order_is_decided_in_this_method": false}, "notes_on_the_results": {"notes": ["Both edges belong to the majority spin.", "HSE06 with spin–orbit coupling isn't set up here for magnets. The change that the coupling makes in r²SCAN+rVV10 would leave a gap of 2.81 eV, but what it does to this partly filled shell there needn't hold in HSE06.", "The remaining notes are on the crystal's structure and ground state.", "The magnetic order is undecided, since the lowest states are too close to rank with confidence."]}, "run_times": {"this_property": ["HSE06 single point with band energies, 2 runs (9 atoms, 16 k-points, bands at 3 k-points, spin-polarised): 3.0 to 5.5 min each on 16 vCPUs (Intel Xeon).", "PBEsol+U single point, 2 runs (9 atoms, 9 k-points, spin-polarised): 14 to 21 s each on 4 vCPUs (Intel Xeon).", "PBEsol+U search for the lowest filling of the orbitals (9 atoms, 9 k-points, spin-polarised, light settings): 52 s on 4 vCPUs (Intel Xeon).", "Together these used 2.4 vCPU-hours."]}}